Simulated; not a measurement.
{"material": "amorphous Ta₀.₆Hf₀.₄O₂.₃ on GaN", "family": "amorphous insulators on GaN and silicon carbide", "design": {"channel": "GaN", "host": "Ta", "guest": "Hf", "share": 0.4, "nitrogen": 0}, "what": "one cell of amorphous Ta₀.₆Hf₀.₄O₂.₃", "formula": "Hf12Ta18O69", "method": "Quenched from the melt with the learned potential PET-MAD, which also gave the vibrations, and relaxed with its cell in r²SCAN (our DFT code). The gap with vibrations is from one snapshot, so its difference from the gap at rest is noisy. A gap is at Γ. It passes over one filled level for every 20 anions, and up to as many empty ones that are spread over fewer than ten atoms. The optical permittivity is from r²SCAN in VASP.", "check_against_measurements": {"summary": "Barriers for holes were compared with 18 photoemission values from three groups, mostly of simple oxides on GaN. A change of insulator within one group's values was 0.63 eV off, against 1.03 eV for predicting no change, but among the metal oxides alone it was hardly better than predicting no change. Barriers for electrons failed the same check (1.6 eV off, no better than no change), and oxynitrides, the interface's own dipole and the other properties are unchecked.", "properties": {"barrier for holes": {"bar": "missed, with an error in a change of 0.63 eV, where 0.5 was allowed and predicting no change gives 1.03", "least_change_taken_as_resolved": "0.65 eV"}}, "failed": {"barrier for electrons": "an error in a change of 1.63 eV, against a bar of 0.50 and 1.60 for predicting no change"}}, "known_limit": "Against 12 measured cases on GaN and SiC, ten of this method's conduction edges were within about 0.8 eV, as often high as low. MgO's was about 3 eV too low, and that of an oxide of Al and Ti 1.5 eV too high. So a change in the barrier for electrons between insulators was no better than predicting none.", "caveats": ["By our own rule, a cell is partly crystallised if its cations' strongest Bragg peak is over half a perfect crystal's. Glassy ones have 0.15 to 0.4 of it, and some lie between.", "The hybrid's gaps of these glasses can miss those of real films by about 2 eV either way. Silica's is 9.9 eV against a measured 8.9 (Afanas'ev and Stesmans, 2000), and MgO's barriers on GaN are 2.3 eV for holes and 0.1 for electrons, against a measured 1.2 and 2.8 (Supardan and colleagues, 2019)."], "quench_ps": 13.8, "partly_crystallised": false, "density_g_cm3": 7.784, "optical_permittivity_zz": 4.026, "gap_ev": {"r2scan": 4.01, "hse06": 5.073, "dielectric_dependent_pbe0": 5.827, "dielectric_dependent_pbe0_with_vibrations": 5.684}, "cations": {"Hf": {"anions_around": 6.417, "median_bond_angstrom": 2.116}, "Ta": {"anions_around": 5.667, "median_bond_angstrom": 1.953}}, "largest_force_left_ev_angstrom": 0.05, "structure_from_learned_potential": {"lattice_angstrom": [[11.145, 0.0, 0.0], [0.0, 11.145, 0.0], [0.0, 0.0, 11.145]], "sites_fractional": [["O", 0.6373, 0.4577, 0.9626], ["Ta", 0.8844, 0.4727, 0.105], ["O", 0.8721, 0.1864, 0.3963], ["O", 0.1319, 0.6095, 0.488], ["Ta", 0.112, 0.0228, 0.2294], ["O", 0.7739, 0.3179, 0.6842], ["O", 0.0642, 0.1361, 0.1198], ["Ta", 0.8701, 0.3768, 0.5291], ["O", 0.5073, 0.9356, 0.4206], ["O", 0.9848, 0.1821, 0.8656], ["Hf", 0.9074, 0.8821, 0.8845], ["O", 0.0604, 0.8124, 0.9346], ["O", 0.8532, 0.722, 0.7969], ["O", 0.0584, 0.708, 0.6906], ["O", 0.5071, 0.5417, 0.182], ["Hf", 0.7191, 0.635, 0.6658], ["Hf", 0.7244, 0.9534, 0.1055], ["Ta", 0.727, 0.362, 0.8573], ["O", 0.1102, 0.0971, 0.3843], ["Ta", 0.3133, 0.154, 0.5795], ["O", 0.6758, 0.6532, 0.3703], ["O", 0.3086, 0.9896, 0.5656], ["O", 0.368, 0.1752, 0.4048], ["Hf", 0.546, 0.136, 0.9033], ["O", 0.0588, 0.4183, 0.7694], ["O", 0.7612, 0.7841, 0.5703], ["O", 0.7321, 0.2094, 0.9405], ["O", 0.3598, 0.5306, 0.7371], ["O", 0.8671, 0.5306, 0.5984], ["O", 0.4008, 0.3365, 0.2371], ["O", 0.2056, 0.1744, 0.7189], ["O", 0.7159, 0.3399, 0.4608], ["Hf", 0.9005, 0.1885, 0.0369], ["O", 0.5523, 0.0077, 0.1763], ["O", 0.5652, 0.9041, 0.6722], ["O", 0.3583, 0.5261, 0.4524], ["O", 0.0324, 0.5292, 0.1609], ["O", 0.5808, 0.283, 0.7877], ["O", 0.7953, 0.9536, 0.4357], ["O", 0.2908, 0.7695, 0.6461], ["Ta", 0.147, 0.7626, 0.5604], ["Hf", 0.6015, 0.6856, 0.207], ["Hf", 0.9881, 0.5867, 0.8003], ["O", 0.4826, 0.3639, 0.5184], ["O", 0.4367, 0.0081, 0.8541], ["O", 0.0497, 0.8859, 0.4987], ["Ta", 0.3242, 0.6003, 0.9067], ["O", 0.7801, 0.949, 0.7697], ["Ta", 0.3263, 0.365, 0.3931], ["Ta", 0.0612, 0.2563, 0.7401], ["O", 0.758, 0.5799, 0.1303], ["O", 0.9027, 0.0389, 0.6088], ["O", 0.6682, 0.1212, 0.5872], ["O", 0.6497, 0.3459, 0.1909], ["O", 0.2844, 0.7971, 0.4199], ["O", 0.1437, 0.8618, 0.158], ["O", 0.6111, 0.4796, 0.6519], ["Ta", 0.4509, 0.5297, 0.597], ["Hf", 0.1037, 0.6937, 0.0593], ["O", 0.8813, 0.3203, 0.1833], ["O", 0.2404, 0.3068, 0.5299], ["O", 0.5212, 0.6813, 0.5777], ["Hf", 0.4283, 0.8498, 0.5626], ["O", 0.6341, 0.9828, 0.9542], ["O", 0.1518, 0.5903, 0.9015], ["O", 0.282, 0.6887, 0.0565], ["O", 0.951, 0.4332, 0.3936], ["Hf", 0.5338, 0.8558, 0.8614], ["O", 0.8133, 0.8064, 0.0114], ["O", 0.7983, 0.5189, 0.8107], ["O", 0.878, 0.0135, 0.0069], ["O", 0.3935, 0.4705, 0.9856], ["O", 0.727, 0.8294, 0.2336], ["O", 0.7743, 0.1188, 0.1751], ["Ta", 0.4653, 0.0482, 0.3095], ["O", 0.1805, 0.6609, 0.2541], ["Ta", 0.7343, 0.2389, 0.2923], ["O", 0.9633, 0.9621, 0.28], ["Ta", 0.0697, 0.5527, 0.3425], ["O", 0.8825, 0.3711, 0.9644], ["O", 0.9344, 0.6, 0.9795], ["O", 0.4489, 0.7766, 0.2349], ["O", 0.1842, 0.4179, 0.3238], ["O", 0.3983, 0.7422, 0.8629], ["Ta", 0.7377, 0.9644, 0.6114], ["Ta", 0.4983, 0.3904, 0.1097], ["Ta", 0.2878, 0.7956, 0.2527], ["Hf", 0.804, 0.7698, 0.385], ["O", 0.6284, 0.6985, 0.8047], ["Hf", 0.7373, 0.653, 0.9467], ["O", 0.4592, 0.1792, 0.6465], ["O", 0.5977, 0.7483, 0.0272], ["O", 0.9459, 0.6741, 0.3403], ["O", 0.4806, 0.2352, 0.0268], ["O", 0.9875, 0.2656, 0.5897], ["Ta", 0.6075, 0.279, 0.6102], ["O", 0.5987, 0.1608, 0.3461], ["Ta", 0.9529, 0.0399, 0.4466], ["O", 0.3002, 0.9848, 0.2556]]}, "structure_after_r2scan": {"lattice_angstrom": [[11.311, 0.2, 0.045], [0.2, 11.065, 0.041], [0.045, 0.041, 11.089]], "sites_fractional": [["O", 0.6397, 0.4578, 0.9634], ["Ta", 0.8881, 0.4719, 0.1102], ["O", 0.8688, 0.1911, 0.4033], ["O", 0.1351, 0.608, 0.4888], ["Ta", 0.1136, 0.027, 0.2305], ["O", 0.7767, 0.3149, 0.6808], ["O", 0.0626, 0.1389, 0.1185], ["Ta", 0.8681, 0.3653, 0.5205], ["O", 0.507, 0.9299, 0.4186], ["O", 0.9866, 0.1811, 0.8645], ["Hf", 0.9072, 0.8828, 0.879], ["O", 0.0549, 0.8054, 0.9364], ["O", 0.857, 0.7204, 0.7931], ["O", 0.0643, 0.7053, 0.6936], ["O", 0.5122, 0.5421, 0.1739], ["Hf", 0.721, 0.6296, 0.6619], ["Hf", 0.7178, 0.9563, 0.0953], ["Ta", 0.7328, 0.3622, 0.8597], ["O", 0.1055, 0.1012, 0.3851], ["Ta", 0.3271, 0.1656, 0.5933], ["O", 0.6742, 0.6549, 0.368], ["O", 0.3153, 0.0032, 0.5694], ["O", 0.3739, 0.1776, 0.4111], ["Hf", 0.5278, 0.1358, 0.8815], ["O", 0.0562, 0.4182, 0.7664], ["O", 0.7538, 0.7826, 0.5668], ["O", 0.7403, 0.2123, 0.9424], ["O", 0.3561, 0.5328, 0.7324], ["O", 0.8555, 0.5229, 0.5842], ["O", 0.4041, 0.3357, 0.2346], ["O", 0.213, 0.1781, 0.7261], ["O", 0.7106, 0.3405, 0.4586], ["Hf", 0.8992, 0.1869, 0.0377], ["O", 0.5485, 0.0076, 0.1739], ["O", 0.56, 0.9071, 0.675], ["O", 0.3677, 0.5257, 0.4439], ["O", 0.0345, 0.5272, 0.1646], ["O", 0.5883, 0.2966, 0.7897], ["O", 0.7993, 0.9538, 0.4344], ["O", 0.2887, 0.7795, 0.6497], ["Ta", 0.1508, 0.762, 0.5631], ["Hf", 0.6004, 0.6861, 0.2054], ["Hf", 0.9933, 0.5879, 0.808], ["O", 0.4776, 0.3548, 0.5315], ["O", 0.422, 0.0022, 0.8631], ["O", 0.055, 0.8911, 0.5068], ["Ta", 0.3224, 0.6007, 0.9046], ["O", 0.7737, 0.9459, 0.7686], ["Ta", 0.3292, 0.3657, 0.3922], ["Ta", 0.0635, 0.2552, 0.7402], ["O", 0.7576, 0.5791, 0.1298], ["O", 0.8958, 0.0338, 0.61], ["O", 0.6637, 0.1203, 0.5855], ["O", 0.6451, 0.3372, 0.1893], ["O", 0.2813, 0.7974, 0.4207], ["O", 0.1457, 0.8643, 0.1581], ["O", 0.6103, 0.483, 0.6449], ["Ta", 0.4504, 0.5318, 0.5946], ["Hf", 0.1048, 0.6903, 0.0645], ["O", 0.8735, 0.3185, 0.1875], ["O", 0.246, 0.3134, 0.5355], ["O", 0.5139, 0.6846, 0.5753], ["Hf", 0.4278, 0.855, 0.5668], ["O", 0.6278, 0.9935, 0.9431], ["O", 0.1521, 0.5837, 0.9078], ["O", 0.2798, 0.6893, 0.055], ["O", 0.9573, 0.4299, 0.3923], ["Hf", 0.5306, 0.8539, 0.8657], ["O", 0.8082, 0.8101, 0.0026], ["O", 0.8031, 0.5178, 0.8089], ["O", 0.8758, 0.0125, 0.0032], ["O", 0.3955, 0.4713, 0.9816], ["O", 0.7258, 0.8309, 0.2271], ["O", 0.7745, 0.1124, 0.1773], ["Ta", 0.4631, 0.0471, 0.3094], ["O", 0.1787, 0.661, 0.2553], ["Ta", 0.7293, 0.2323, 0.2938], ["O", 0.9688, 0.9642, 0.283], ["Ta", 0.0703, 0.5519, 0.3457], ["O", 0.889, 0.3728, 0.9687], ["O", 0.9332, 0.6005, 0.9836], ["O", 0.4452, 0.775, 0.2326], ["O", 0.1882, 0.4165, 0.324], ["O", 0.4027, 0.737, 0.8617], ["Ta", 0.736, 0.9608, 0.6099], ["Ta", 0.5009, 0.3887, 0.1052], ["Ta", 0.2854, 0.7946, 0.2527], ["Hf", 0.7986, 0.771, 0.3799], ["O", 0.6336, 0.6997, 0.8035], ["Hf", 0.7414, 0.6545, 0.9441], ["O", 0.4662, 0.1752, 0.6807], ["O", 0.5994, 0.7571, 0.0263], ["O", 0.9442, 0.6752, 0.3426], ["O", 0.4812, 0.2382, 0.0139], ["O", 0.9903, 0.2571, 0.5897], ["Ta", 0.6123, 0.281, 0.6154], ["O", 0.5974, 0.1532, 0.346], ["Ta", 0.9547, 0.0387, 0.4484], ["O", 0.2992, 0.9867, 0.257]]}, "run_times": ["r²SCAN and HSE06 on the channel's crystal in our DFT code (4 atoms): 11 s on 16 vCPUs (Intel Xeon).", "melt, quench and vibrations of the glass with PET-MAD, 6 runs (99 atoms): 2,014 to 2,420 s each on 4 vCPUs (AMD EPYC).", "r²SCAN relaxation of the glass in our DFT code, 6 runs (99 atoms): 110 to 450 s each on 16 vCPUs (AMD EPYC, Intel Xeon).", "levels of the glass in our DFT code, once with HSE06 and twice with dielectric-dependent PBE0, 6 runs (99 atoms): 310 to 580 s each on 16 vCPUs (AMD EPYC, Intel Xeon).", "melt and quench of the insulator on the channel with PET-MAD, 10 runs (276 atoms): 1,112 to 1,823 s each on 16 vCPUs (AMD EPYC, Intel Xeon).", "r²SCAN relaxation of the stack in our DFT code, 10 runs (366 atoms): 374 to 1,353 s each on 16 vCPUs (AMD EPYC, Intel Xeon)."]}